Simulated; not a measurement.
{"formula": "TaB2", "space_group": "P6/mmm", "property": "the elastic constants, and the bulk, shear and Young's moduli", "method": {"name": "small strains, starting from the crystal as relaxed in PBEsol", "program": "our DFT code", "run_in": "PBEsol", "as_run": ["Our DFT code strained the relaxed crystal, in PBEsol."], "in_general": "The cell is strained slightly along each independent direction, its atoms are relaxed, and the elastic constants are read from the stresses, in the ground state's own method and magnetic order. The moduli are Hill's means for a dense polycrystal at 0 K. They say how a perfect crystal gives at first, and nothing of when it yields or breaks. Our DFT code, VASP or ABINIT gives the forces and stresses, and our own scripts fit the constants to them. Outside our DFT code they also relax the atoms, and they correct VASP's stress for its cutoff."}, "notes": ["Our DFT code strained the relaxed crystal, in PBEsol."], "values": {"bulk_modulus_in_GPa": 320, "shear_modulus_in_GPa": 211, "Young's_modulus_in_GPa": 520}, "structure": {"cell": {"a": 3.087, "c": 3.282}, "sites": [["Ta", "1a", 0, 0, 0], ["B", "2d", "1/3", "2/3", 0.5]], "relaxed_in": "PBEsol", "starting_structure": "a measured one from the Crystallography Open Database"}, "notes_on_the_results": {"notes": ["Elastic constants in GPa (atoms relaxed under strains of about 2%, x along a and y in the plane of a and b): C₁₁ = 626, C₁₂ = 147, C₁₃ = 216, C₃₃ = 478, C₄₄ = 227.", "A polycrystal, by Hill's mean: bulk modulus 320 GPa, shear modulus 211 GPa, Young's modulus 520 GPa, Poisson's ratio 0.23."]}, "run_times": {"this_calculation": ["Our DFT code, PBEsol relaxation in a fixed cell for the elastic constants, 2 runs (3 atoms, 12,672 k-points, 1 step): 3 s each on 4 vCPUs (Intel Xeon).", "Our DFT code, PBEsol relaxation in a fixed cell for the elastic constants, 2 runs (3 atoms, 12,672 k-points, 3 steps): 9 to 21 s each on 16 vCPUs.", "Together these used 8.4 vCPU-minutes."]}}